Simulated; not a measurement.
{"formula": "Fe2Co4AlSi", "space_group": "R-3m", "property": "electric field gradients and quadrupole couplings", "method": {"name": "r²SCAN", "program": "dft", "known_error": "In our tests on 74 crystals, none a known magnet or with a U, 83 quadrupole couplings lay typically 10% from the measured ones, but small ones can be far off, and in four salts with nearly degenerate d orbitals Fe's Mössbauer splittings were mostly 1.6 to 3 times too large."}, "notes": ["The gradients are for atoms at rest. Vzz is the tensor's principal value of largest size. A coupling is the size of eQVzz/h, for the isotope's tabulated quadrupole moment Q (Stone, IAEA, INDC(NDS)-0833, 2021). A site's number counts its element's sites in the structure's order.", "At Fe, Co1, Co2 and Si, a coarser mesh of k-points may change the gradient by up to a quarter, or by 0.04 × 10²¹ V/m² where it is small.", "The gradients are those of the magnetic state, whose order, uneven filling of the orbitals or slight distortion can give a site a gradient or an asymmetry that the structure's symmetry forbids. Where it makes a site's atoms differ, the largest is given. An NQR line leaves out the hyperfine field of that order, which would split it.", "The remaining notes are on the crystal's structure and ground state.", "r²SCAN can give a metal moments that are too large, or that the real one lacks, and can choose the wrong order."], "structure": {"cell": {"a": 3.979, "c": 19.494}, "sites": [["Fe", "6c", 0, 0, 0.2507], ["Co", "6c", 0, 0, 0.1273], ["Co", "6c", 0, 0, 0.3775], ["Al", "3a", 0, 0, 0], ["Si", "3b", 0, 0, 0.5]], "relaxed_in": "r²SCAN", "starting_structure": "a guess, made by putting other elements into another crystal's structure, and relaxing or resizing it with learned potentials"}, "values": {"sites": {"Fe": {"Vzz_1e21_V_per_m2": 0.06, "asymmetry": 0.0}, "Co1": {"Vzz_1e21_V_per_m2": -0.51, "asymmetry": 0.0, "isotope": "59Co", "quadrupole_coupling_size_MHz": 5.21, "highest_NQR_line_MHz": 1.12}, "Co2": {"Vzz_1e21_V_per_m2": 0.53, "asymmetry": 0.0, "isotope": "59Co", "quadrupole_coupling_size_MHz": 5.39, "highest_NQR_line_MHz": 1.15}, "Al": {"Vzz_1e21_V_per_m2": 0.14, "asymmetry": 0.0, "Vzz_axis": "along c (towards a neighbouring Co)", "isotope": "27Al", "quadrupole_coupling_size_MHz": 0.481, "highest_NQR_line_MHz": 0.144}, "Si": {"Vzz_1e21_V_per_m2": -0.39, "asymmetry": 0.0}}}, "ground_state": {"method": "r²SCAN", "program": "dft", "energy_above_hull_meV_per_atom": 0, "magnetic_order": "ferromagnetic"}, "notes_on_the_results": {"notes": ["By Löwdin's projections, Al's p orbital along the axis of Vzz holds 0.96 electrons, and the two across it 0.95 each on average. These counts move charge from anions to cations, so they compare only between sites with like neighbours, and to about 0.03 electron. In our tests an imbalance of under 0.2 electron followed the gradient poorly."]}, "run_times": {"this_property": ["r²SCAN single point with electric field gradients, 2 runs (8 atoms, spin-polarised): 31 s (2,048 k-points) and 40 s (5,324 k-points) on 16 vCPUs (AMD EPYC).", "r²SCAN single point (8 atoms, 1,323 k-points, spin-polarised): 24 s on 16 vCPUs (AMD EPYC).", "Together these used 25 vCPU-minutes."]}}